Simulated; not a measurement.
{"formula": "Cr2CoIr9", "space_group": "P4/mmm", "property": "relaxed structure and formation energy", "method": {"name": "r²SCAN", "program": "dft", "known_error": "On magnetic metals in our tests, it missed measured formation enthalpies by 0.08 eV per atom and volumes by 2% on average. Its competing phases and elements may have used any of our builds. Put on one zero, their energies agreed within 0.13 meV per atom in nine of ten, but about one magnetic run in fifty ended in another state."}, "notes": ["A learned potential took the relaxation's first steps, and DFT finished it. No distortion of lower symmetry was looked for, except any that an order of spins or orbitals brings, so the crystal may be unstable against one.", "The values with spin–orbit coupling rest on a further run, with no atom moved and the spins started along c. All the others leave it out.", "The hull is built from a list of measured and predicted phases of these elements, in the same method. Most of those were relaxed by a learned potential and then loosely by DFT, which in a few left the potential's cell as it was.", "In our tests the cohesive energies of 22 transition metals missed by 0.4 eV per atom on average, and a compound carries its elements' errors in proportion.", "The states at the Fermi level are averaged over about 0.1 eV.", "A label such as Ir1 counts that element's sites, in the structure's order.", "The formation energy is relative to antiferromagnetic bcc Cr, ferromagnetic fcc Co (lower in r²SCAN than its usual form) and fcc Ir.", "Our list of phases has no other structure of this formula, so none was compared.", "r²SCAN puts the magnetic metals Cr, Fe and Co too low in energy beside many of their compounds, so one that has been made can seem unstable, most of all where that element is among its competing phases. In our tests, the formation energies of CoSb, Co₂P, Zr₂Co, HfCo₂, FeGe, FeSi and Cr₃Si lay about 0.1 to 0.2 eV per atom above measured ones, but those of Pt's alloys with Cr or Fe (CrPt₃, FePt, FePt₃ and Fe₃Pt) lay about as far below.", "r²SCAN can give a metal moments that are too large, or that the real one lacks, and can choose the wrong order."], "values": {"formation_energy_eV_per_atom": -0.147, "energy_above_hull_meV_per_atom": 27, "cohesive_energy_eV_per_atom": 6.46, "band_gap_eV": 0.0, "states_at_fermi_level_per_eV_per_atom": 0.87, "unenhanced_sommerfeld_coefficient_mJ_per_K2_per_mol_of_atoms": 2.06, "density_g_per_cm3": 19.1, "volume_Å3_per_atom": 13.71, "magnetic_order": "ferrimagnetic", "kind_of_order_is_decided_in_this_method": true, "net_moment_μB_per_formula_unit": 0.19, "formation_energy_with_spin_orbit_eV_per_atom": -0.152, "band_gap_with_spin_orbit_eV": 0.0, "states_at_fermi_level_with_spin_orbit_per_eV_per_atom": 0.87, "dimensions_of_bonding": 3, "is_polar": false, "nearest_neighbours_Å": {"Co–Ir": 2.68, "Cr–Ir": 2.68, "Ir–Ir": 2.68}, "neighbours": {"Cr": "12 Ir (4 at 2.68 and 8 at 2.69 Å) [cuboctahedron]", "Co": "12 Ir (8 at 2.68 and 4 at 2.69 Å) [cuboctahedron]", "Ir1": "8 Ir at 2.68 Å and 4 Co at 2.69 Å [cuboctahedron]", "Ir2": "8 Ir at 2.69 Å and 4 Cr at 2.69 Å [cuboctahedron]", "Ir3": "4 Cr at 2.69 Å and 8 Ir at 2.69 Å [cuboctahedron]", "Ir4": "2 Cr at 2.68 Å, 2 Co at 2.68 Å and 8 Ir (2 at 2.68 and 6 at 2.69 Å) [cuboctahedron]"}, "shortest_distances_of_other_pairs_Å": {"Cr–Co": 3.79, "Cr–Cr": 3.8, "Co–Co": 3.8}, "lowest_mixture_of_other_formulas": [{"formula": "CrIr7", "space_group": "Fm-3m", "share_of_atoms": 0.5, "formation_energy_eV_per_atom": -0.14, "structure_is_from": "Alexandria"}, {"formula": "CrIr3", "space_group": "Pm-3m", "share_of_atoms": 0.417, "formation_energy_eV_per_atom": -0.249, "structure_is_from": "the Materials Project"}, {"formula": "Co", "share_of_atoms": 0.083}], "energy_above_that_mixture_meV_per_atom": 27}, "structure": {"cell": {"a": 3.799, "c": 11.399}, "sites": [["Cr", "2g", 0, 0, 0.3324], ["Co", "1a", 0, 0, 0], ["Ir", "1c", 0.5, 0.5, 0], ["Ir", "2e", 0, 0.5, 0.5], ["Ir", "2h", 0.5, 0.5, 0.3329], ["Ir", "4i", 0, 0.5, 0.1662]], "relaxed_in": "r²SCAN", "before_relaxation": {"source": "a calculated one from the Alexandria database", "space_group": "P4/mmm", "cell": {"a": 3.81, "c": 11.455}, "sites": [["Cr", "2g", 0, 0, 0.3294], ["Co", "1a", 0, 0, 0], ["Ir", "1c", 0.5, 0.5, 0], ["Ir", "2e", 0, 0.5, 0.5], ["Ir", "2h", 0.5, 0.5, 0.3339], ["Ir", "4i", 0, 0.5, 0.1676]]}}, "run_times": {"relaxation_and_ground_state": ["The learned potential PET-OMat, first guess at the structure, which DFT may not use (12 atoms): 9 s on 4 vCPUs (Intel Xeon).", "r²SCAN single point, 5 runs (12 atoms): from 15 s (288 k-points, light settings) to 38 s (288 k-points, spin-polarised, light settings) on 4 vCPUs, summing to 2.2 min.", "r²SCAN single point, 12 runs (spin-polarised): from 12 s to 30 s (both of those: 24 atoms, 144 k-points, light settings) on 16 vCPUs, summing to 3.5 min.", "r²SCAN relaxation, 2 runs (12 atoms, 256 k-points, spin-polarised, 5 steps): 14 to 18 s each on 16 vCPUs.", "r²SCAN single point with band energies (12 atoms, 486 k-points, bands at 126 k-points, spin-polarised): 22 s on 16 vCPUs (AMD EPYC).", "r²SCAN single point with density of states (12 atoms, 128 k-points, 1,024-point k-mesh for the density of states, spin-polarised): 16 s on 16 vCPUs (AMD EPYC).", "r²SCAN+SOC single point with density of states (12 atoms, 128 k-points, 1,024-point k-mesh for the density of states): 35 s on 16 vCPUs (AMD EPYC).", "Together these used 94 vCPU-minutes."]}}